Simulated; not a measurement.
{"formula": "Pd3Zn3Si", "space_group": "R-3m", "property": "plasma frequency and Fermi velocity", "method": {"name": "r²SCAN", "program": "The DFT code and BoltzTraP2 26.3.1", "known_error": "In our tests on 28 metals, its plasma frequencies missed the measured ones by 13% in the median and were mostly too high, most of all in the magnets Fe and FeSn, at 1.7 and 2.6 times the measured."}, "notes": ["BoltzTraP2 interpolated the bands from 11726 irreducible k-points. The sums over the Fermi surface are at 300 K, without spin–orbit coupling. The plasma frequency is Drude's, unscreened. All electrons are taken to have one mean free path λ, which isn't calculated. Correlations that make electrons heavier are left out."], "values": {"plasma_frequency_eV": 5.74, "rms_fermi_velocity_1e5_m_per_s": 7.43, "resistivity_times_mean_free_path_1e-16_ohm_m2": 11.9, "lowest_plasma_frequency_eV": 5.63, "highest_plasma_frequency_eV": 5.96, "resistivity_times_mean_free_path_along_best_axis_1e-16_ohm_m2": 11.1, "resistivity_times_mean_free_path_along_worst_axis_1e-16_ohm_m2": 12.3}, "structure": {"cell": {"a": 8.342, "c": 5.278}, "sites": [["Pd", "9d", 0.5, 0, 0.5], ["Zn", "9e", 0.5, 0, 0], ["Si", "3a", 0, 0, 0]], "relaxed_in": "r²SCAN", "starting_structure": "a calculated one from the Alexandria database"}, "ground_state": {"method": "r²SCAN", "program": "dft", "energy_above_hull_meV_per_atom": 101, "magnetic_order": "none"}, "notes_on_the_results": {"notes": ["The plasma frequency is 5.63 eV in the ab plane and 5.96 along c, with a root mean square of 5.74. On their own k-mesh, these sums have 0.35 states per eV and atom at the Fermi level.", "The resistivity times λ is 12.3 × 10⁻¹⁶ Ω m² in the ab plane and 11.1 along c, with a harmonic mean of 11.9."]}, "run_times": {"this_property": ["r²SCAN single point with band energies, 2 runs (7 atoms, 8×8×8 k-mesh): 14 s (bands at 85 k-points) and 20 s (bands at 231 k-points) on 4 vCPUs (Intel Xeon).", "r²SCAN single point with band energies, 17 runs (7 atoms, 8×8×8 k-mesh): from 7 s (bands at 320 k-points) to 45 s (bands at 1,675 k-points) on 16 vCPUs, summing to 5.5 min.", "BoltzTraP2, band interpolation and Boltzmann transport, 4 runs (7 atoms, 4 bands): from 10 s (231 irreducible k-points) to 21 s (1,469 irreducible k-points) on 4 vCPUs (AMD EPYC), summing to 53 s.", "BoltzTraP2, band interpolation and Boltzmann transport, 2 runs (7 atoms, 4 bands): 71 s (4,060 irreducible k-points) and 12 min (11,726 irreducible k-points) on 32 vCPUs (AMD EPYC).", "Together these used 8.6 vCPU-hours."]}}